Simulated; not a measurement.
{"formula": "ZnWO4", "space_group": "P2_1/c", "property": "Seebeck coefficient against doping and temperature", "of": {"carriers": "electrons"}, "method": {"name": "Boltzmann equation at a constant relaxation time, on r²SCAN's bands with spin–orbit coupling", "program": "The DFT code and BoltzTraP2 26.3.1", "known_error": "In our only tests with gaps over 1 eV in r²SCAN, on three oxides and TiCoSb, whose gaps reach 2.2 eV, it fell short of all 14 measured coefficients, typically by a third."}, "notes": ["BoltzTraP2 interpolated the bands from 401 k-points that symmetry leaves distinct, and misses further points near the edges by about 1 meV.", "Each mass is that of one parabolic band with as many electrons and the same conductivity or Seebeck coefficient. Those are of the electrons alone, and count the undoped crystal's own among them.", "While one sign of carrier conducts, the coefficient depends on how the relaxation time changes with energy, and not on its length. The second set of values has scattering in proportion to the density of states, which in doped crystals missed measurements by more, nearly always falling short, and sometimes had the wrong sign.", "The highest power factor is sought among the dopings of 10¹⁷ to 10²¹ per cm³ that give the coefficient the carriers' own sign, and leave the Fermi level within 0.5 eV of the gap.", "Doping only moves the Fermi level in the static crystal's bands, which is crude at 10²¹ per cm³. Phonon drag and polarons are left out, and whether the crystal can be so doped or so heated isn't calculated."], "caution": "Some of these results are doubtful; see the notes after them.", "structure": {"cell": {"a": 5.543, "b": 4.673, "c": 5.565, "beta": 112.39}, "sites": [["Zn", "2a", 0, 0, 0], ["W", "2d", 0.5, 0, 0.5], ["O", "4e", 0.1815, 0.1894, 0.3835], ["O", "4e", 0.3667, 0.7208, 0.6833]], "relaxed_in": "r²SCAN", "starting_structure": "a calculated one from the Alexandria database"}, "values": {"net_doping_per_cm3": [1e+18, 1e+19, 1e+20, 1e+21], "seebeck_coefficient_microvolt_per_K": {"300 K": [-492, -299, -134, -25], "600 K": [-591, -394, -205, -49], "900 K": [-622, -440, -246, -71]}, "seebeck_coefficient_with_scattering_by_density_of_states_microvolt_per_K": {"300 K": [-421, -230, -83, -19], "600 K": [-533, -337, -162, -39], "900 K": [-580, -398, -212, -57]}, "seebeck_coefficient_by_axis_microvolt_per_K": {"best conducting": {"300 K": [-495, -301, -136, -25], "600 K": [-594, -397, -207, -50], "900 K": [-629, -443, -248, -73]}, "second": {"300 K": [-492, -298, -133, -24], "600 K": [-590, -393, -204, -48], "900 K": [-626, -439, -244, -69]}, "third": {"300 K": [-444, -248, -65, 22], "600 K": [-509, -311, -115, 38], "900 K": [-167, -341, -148, 36]}}, "conductivity_over_relaxation_time_1e18_per_ohm_m_s": {"300 K": [0.05, 0.5, 4.8, 39], "600 K": [0.047, 0.47, 4.5, 39], "900 K": [0.045, 0.44, 4.3, 38]}, "conductivity_over_relaxation_time_by_axis_1e18_per_ohm_m_s": {"best conducting": {"300 K": [0.09, 0.9, 8.7, 74], "600 K": [0.086, 0.85, 8.4, 73], "900 K": [0.084, 0.82, 8.1, 72]}, "second": {"300 K": [0.057, 0.57, 5.4, 43], "600 K": [0.053, 0.52, 5.1, 42], "900 K": [0.05, 0.49, 4.8, 41]}, "third": {"300 K": [0.0042, 0.04, 0.25, 0.2], "600 K": [0.0023, 0.022, 0.16, 0.2], "900 K": [0.0019, 0.014, 0.11, 0.2]}}, "undoped_seebeck_coefficient_microvolt_per_K": {"600 K": -257, "900 K": -216}, "undoped_seebeck_coefficient_with_scattering_by_density_of_states_microvolt_per_K": {"600 K": -127, "900 K": -215}, "undoped_seebeck_coefficient_by_axis_microvolt_per_K": {"best conducting": {"600 K": -428, "900 K": -347}, "second": {"600 K": -474, "900 K": -382}, "third": {"600 K": 906, "900 K": 730}}, "undoped_conductivity_over_relaxation_time_1e18_per_ohm_m_s": {"600 K": 0.00014, "900 K": 0.0091}, "undoped_conductivity_over_relaxation_time_by_axis_1e18_per_ohm_m_s": {"best conducting": {"600 K": 0.00023, "900 K": 0.015}, "second": {"600 K": 0.00014, "900 K": 0.0088}, "third": {"600 K": 5.9e-05, "900 K": 0.0036}}, "undoped_carriers_of_each_sign_per_cm3": {"600 K": 1800000000000000.0, "900 K": 1.3e+17}, "fermi_level_above_the_conduction_band_bottom_eV": {"300 K": [-0.08, -0.02, 0.07, 0.33], "600 K": [-0.22, -0.1, 0.04, 0.33], "900 K": [-0.38, -0.2, -0.01, 0.32]}, "conductivity_mass_in_electron_masses": {"300 K": [0.56, 0.56, 0.59, 0.72], "600 K": [0.6, 0.6, 0.62, 0.73], "900 K": [0.64, 0.64, 0.65, 0.75]}, "seebeck_mass_in_electron_masses": {"300 K": [0.99, 1.0, 1.1, 0.82], "600 K": [1.1, 1.1, 1.1, 0.82], "900 K": [1.0, 1.0, 1.0, 0.82]}, "highest_power_factor_over_relaxation_time_1e10_W_per_m_K2_s": {"300 K": 8.7, "600 K": 21, "900 K": 31}, "doping_at_that_power_factor_per_cm3": {"300 K": 1e+20, "600 K": 2e+20, "900 K": 3e+20}, "seebeck_coefficient_at_that_power_factor_microvolt_per_K": {"300 K": -119, "600 K": -155, "900 K": -165}, "gap_of_these_bands_eV": 1.08}, "ground_state": {"method": "r²SCAN", "program": "dft", "energy_above_hull_meV_per_atom": 105, "magnetic_order": "none"}, "notes_on_the_results": {"notes": ["The undoped crystal's own electrons and holes change the coefficient by 10 μV/K or more up to 10¹⁸ per cm³ at 900 K, and the second set's often at heavier doping and lower temperature too. Those values hang on the gap, and on giving electrons and holes the same relaxation time. r²SCAN usually makes a gap too narrow. HSE06 gives these bands a gap of 2.03 eV.", "The bands have a gap of 1.08 eV, against a gap of 1.09 eV without spin–orbit coupling.", "Within 0.3 eV of their bottom, the conduction bands have minima at the zone-boundary point k = (0.5, 0, 0) (one valley). Here k is in the reciprocal axes of the conventional cell. Valleys with a barrier of under 15 meV between them count as one.", "The undoped values hang on the gap, and the coefficient above all on the assumption that electrons and holes have the same relaxation time. At 600 K they hold only for a perfect crystal, since a real one's defects can outnumber so few carriers. At 600 K the coefficient can be tens of μV/K off, since the sums count no state over 18 kT from the Fermi level. At 300 K the gap is too wide for the sums to give them.", "The values without an axis are for grains of all orientations side by side. In so low a symmetry the axes are the conductivity's principal ones, which are found anew at each doping and temperature. It can conduct under 5% as well along the third as it does at best, so the coefficient there is of little use, and a few carriers of the other sign can set it.", "The remaining notes are on the crystal's structure and ground state.", "The crystal lies 105 meV per atom above another structure of this formula, a measured one (COD 1520641) in space group P2/c.", "At its size, the gap in r²SCAN is typically 20 to 40% too narrow, by our tests, and can be under half the real one."]}, "run_times": {"this_property": ["r²SCAN+SOC single point with band energies, 3 runs (12 atoms, 64 k-points): from 12 s (bands at 155 k-points) to 27 s (bands at 86 k-points) on 16 vCPUs, summing to 60 s.", "BoltzTraP2, band interpolation and Boltzmann transport (12 atoms, 8 bands, 401 irreducible k-points): 5 s on 4 vCPUs (AMD EPYC).", "BoltzTraP2, band interpolation and search for valleys (12 atoms, 8 bands, 401 irreducible k-points): 3 s on 4 vCPUs (AMD EPYC).", "Together these used 17 vCPU-minutes."]}}